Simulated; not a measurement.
{"formula": "Bi4Ti3O12", "space_group": "I4/mmm", "property": "refractive index and optical absorption", "method": {"name": "r²SCAN by independent particles, moved to HSE06's gap, without excitons, local fields, phonons or spin–orbit coupling", "program": "dft", "known_error": "In our tests on 54 crystals with direct gaps over 1.2 eV, it missed the refractive index measured below the gap by 3% on average, while Abbe numbers were about a quarter too high, and absorption near the edge was often only half the measured."}, "notes": ["If p, d or f levels of Bi form a band edge, spin–orbit coupling mixes them, which can brighten a weak or forbidden transition, though not one that parity forbids, and can shrink the spread between polarisations.", "The onsets share the error of HSE06's gap. In our tests on 25 oxides of early transition metals to which it gave 2 to 4 eV, HSE06 missed the measured gap, mostly an edge of absorption, by 0.4 eV on average, and was usually too wide.", "Coordinates of k are in the reciprocal axes of the conventional cell.", "The remaining notes are on the crystal's structure and ground state.", "The gap in r²SCAN is typically 20 to 30% too narrow, by our tests.", "With spin–orbit coupling a gap in r²SCAN is usually too narrow, so it needn't be nearer the real one than the gap without."], "caution": "Some of these results are doubtful; see the notes after them.", "structure": {"cell": {"a": 3.811, "c": 32.764}, "sites": [["Bi", "4e", 0, 0, 0.2886], ["Bi", "4e", 0, 0, 0.4332], ["Ti", "2a", 0, 0, 0], ["Ti", "4e", 0, 0, 0.128], ["O", "4c", 0, 0.5, 0], ["O", "4d", 0, 0.5, 0.25], ["O", "4e", 0, 0, 0.0598], ["O", "4e", 0, 0, 0.1822], ["O", "8g", 0, 0.5, 0.1156]], "relaxed_in": "r²SCAN", "starting_structure": "a calculated one from the Materials Project"}, "values": {"refractive_index_at_long_wavelengths": 2.5, "electronic_permittivity": 6.26, "refractive_index_at_589_nm": 2.61, "refractive_index_at_589_nm_by_polarisation": {"across c": 2.64, "along c": 2.55}, "birefringence_at_long_wavelengths": 0.067, "birefringence_at_589_nm": 0.082, "abbe_number": 19, "onset_of_direct_absorption_at_1_per_μm_eV": 4.03, "onset_above_band_gap_eV": 1.2, "onset_of_direct_absorption_at_10_per_μm_eV": 4.35, "direct_absorption_at_589_nm_per_μm": 0, "efficiency_of_an_ideal_solar_cell_0.5_μm_thick_by_direct_absorption_percent": 0.2}, "measured": ["Measured on Bi4Ti3O12 (phase not stated): refractive index 2.59 (single crystal).", "Measured on Bi4Ti3O12 (phase not stated): refractive index 2.6725 (at 589 nm)."], "ground_state": {"method": "r²SCAN", "program": "dft", "energy_above_hull_meV_per_atom": 58, "magnetic_order": "none"}, "notes_on_the_results": {"notes": ["Every transition is moved up by 0.92 eV, which makes the least direct gap 3.66 eV, as in HSE06. The band gap in HSE06 is 2.84 eV, and without phonons nothing is absorbed between the two.", "The transition across r²SCAN's least direct gap, at the zone-boundary point k = (0, 0, 1), is weak: its Kane energy 2|p|²/m is 0.01 eV, as a mean over polarisations (0.02 across c and 0.00 along c). Several states lie at each end, and the Kane energy is summed over those at one end. The first transition at that point whose mean Kane energy is 1 eV or more lies 0.49 eV higher.", "Direct absorption that is under 1 per μm, but can still matter in a thick piece, begins at the least direct gap of 3.66 eV.", "Some polarisation reaches 1 per μm at 3.94 eV, and at 4.24 eV all of them do, a spread of 0.30 eV. By axis, it is first reached at 3.94 eV across c and 4.24 eV along c.", "Up to 11 eV, the mean ε₂, smoothed, has peaks of 11 at 5.9 eV and 11 at 7.4 eV.", "Sunlight (AM1.5G) offers 2.8 mA/cm² above the band gap of 2.84 eV, of which a film 500 nm thick on a mirror, with no reflection at its front, absorbs 0.1. With only the radiative loss of a perfect absorber with that gap, a film's efficiency would be 0.2%. That counts only direct absorption. With so indirect a gap a real film also absorbs with a phonon's help, as silicon does, and could be far more efficient.", "Spin–orbit coupling, which is left out, narrows the least direct gap by 0.49 eV, and may move the onsets by as much. A solar cell's efficiency could be far from this one.", "The remaining notes are on the crystal's structure and ground state.", "The crystal lies 58 meV per atom above another structure of this formula, one from the Materials Project in space group Pc."]}, "run_times": {"this_property": ["HSE06 single point with band energies (19 atoms, 49 k-points, bands at 5 k-points): 89 s on 16 vCPUs (AMD EPYC).", "r²SCAN single point with independent-particle optics, 2 runs (19 atoms, 81 k-points): 19 s (1 k-point for the optics, 45 empty bands) and 4.7 min (69 empty bands) on 4 vCPUs (AMD EPYC).", "Together these used 44 vCPU-minutes."]}}